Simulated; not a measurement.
{"formula": "Nb2MnAl3", "space_group": "P6_3/mmc", "property": "magnetocrystalline anisotropy and orbital moments", "method": {"name": "r²SCAN with spin–orbit coupling, in the projected form, by second variation, summed by tetrahedra, without the spins' canting", "program": "dft", "known_error": "On 20 ferromagnetic metals in our tests, given their measured structures and orders, it had the measured easy direction for 16 and the anisotropy constant within a factor of two for 10, but another order can reverse its sign. r²SCAN has no unique form for spins that can tilt. On 60 random magnets with small cells, in the DFT code but with smearing, older PAW data and coarser k-meshes, the spin–orbit part in its multicollinear form, which we trust less, differed from the projected form's by a median of 21%, and had the other sign for 6."}, "notes": ["The anisotropy is for 0 K, and includes the dipolar energy. We haven't tested the orbital moments against measurements.", "The remaining notes are on the crystal's structure and ground state.", "r²SCAN can give a metal moments that are too large, or that the real one lacks, and can choose the wrong order."], "caution": "The crystal's structure or ground state is in some doubt; see the notes after the results.", "structure": {"cell": {"a": 5.128, "c": 8.188}, "sites": [["Nb", "4f", "1/3", "2/3", 0.0622], ["Mn", "2a", 0, 0, 0], ["Al", "6h", 0.8311, 0.6622, 0.25]], "relaxed_in": "r²SCAN", "starting_structure": "a calculated one from the Alexandria database"}, "values": {"anisotropy_constant_MJ_per_m3": -1.51, "anisotropy_energy_meV_per_magnetic_atom": -0.88, "easy_plane_at_right_angles_to": "c", "direction_is_clear_of_the_k_point_error": true, "orbital_moments_μB": {"spins along c": {"Nb": 0.0, "Mn": 0.02}, "spins along a": {"Nb": 0.003, "Mn": 0.03}}}, "ground_state": {"method": "r²SCAN", "program": "dft", "energy_above_hull_meV_per_atom": 0, "magnetic_order": "antiferromagnetic"}, "notes_on_the_results": {"notes": ["In the calculated order, spins are opposed in all of the Mn–Mn pairs at 4.09 Å and in 2/3 at 5.13 Å. The real crystal's pattern can be another.", "Spin–orbit coupling is added to the collinear state by second variation. In r²SCAN the spin moments within atomic spheres are Mn ±3.19 μB.", "The spins lie in the plane at right angles to c. Along c they cost 0.88 meV per magnetic atom more, so K = −1.51 MJ/m³, to within about 0.02 from the k-points and how they are summed. Within the plane, a is easier than [120] by 0.09 meV per magnetic atom. The order has less symmetry than the crystal, and this is for the domain whose spins are reversed by the shortest step along [110] and kept by that along a.", "In meV per magnetic atom, the energy along a less that along c is made of −0.87 from spin–orbit coupling in second variation with smearing, +0.00 from removing the smearing and −0.02 from the dipolar fields between the atoms (without a sample's shape). Half the change in each element's spin–orbit energy is Nb −0.57, Mn −0.29, Al −0.01. That splits what two elements cause together equally between them, and would add up to the first part if second order were exact.", "Orbital moments are means over a site's atoms, projected on orthogonalised (Löwdin) atomic orbitals, in second variation, and positive where parallel to the atom's spin.", "The dipolar part is summed over the spin density of the run without spin–orbit coupling. It leaves out each atom's field on itself, taking an atom to be all the points that lie nearest to it.", "In its projected form, r²SCAN sees the spin density only along the direction that is being tested, so a tilt of the spins away from that direction has no exchange field. Symmetry lets the spins cant when they lie along some of these directions. The projected form leaves out the energy of that canting, which can exceed the whole anisotropy, and reverse its sign.", "The finest k-mesh has 864 points. The directions' energies are summed on it by tetrahedra, which have no smearing but converge more slowly with the k-mesh. The density, the spin and orbital moments and the elements' shares have a Gaussian smearing of 0.1 eV. The PAW data and the cutoff, of 528 eV, are the defaults of the DFT code.", "The remaining notes are on the crystal's structure and ground state.", "A non-collinear magnetic order, of which none was calculated, is likely to be lower.", "In its magnetic order, a distortion strains the crystal by up to 0.3%, which is averaged out in the structure that is given."]}, "run_times": {"this_property": ["r²SCAN single point (24 atoms, 108 k-points, spin-polarised): 46 s on 8 vCPUs (Intel Xeon).", "NumPy and SciPy, dipolar sum over the spin density: 17 s on 8 vCPUs (Intel Xeon).", "r²SCAN single point with force-theorem magnetic anisotropy, continued from the converged state (24 atoms, 108 k-points, 864-point k-mesh for the non-self-consistent bands, spin-polarised): 10 min on 8 vCPUs (Intel Xeon).", "Together these used 91 vCPU-minutes."]}}